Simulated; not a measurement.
{"formula": "Ti2O3", "space_group": "R-3c", "property": "relaxed structure and ground state", "method": {"name": "PBEsol", "program": "VASP 6.6.1", "in_general": "The crystal is relaxed with density functional theory in VASP, a plane-wave PAW code, using PBEsol, a GGA functional, with spin. DFT starts from a learned potential's guess (PET-MAD or PET-OMat) where that lies near the starting structure, and from the starting structure too where the guess goes far. A few collinear magnetic orders are tried wherever a moment survives, and the relaxation keeps the starting symmetry unless such an order lowers it. All this is at 0 K, for perfectly ordered crystals, without zero-point energy, spin–orbit coupling, a Hubbard U or long-range dispersion forces. VASP gives the energies, forces and stresses, and our own optimiser moves the atoms and the cell, with the stress corrected for the finite cutoff."}, "values": {"volume_Å3_per_atom": 10.17, "density_g_per_cm3": 4.69, "formation_energy_eV_per_atom": -3.011, "band_gap_eV": 0.0, "magnetic_order": "none"}, "structure": {"cell": {"a": 5.042, "c": 13.859}, "sites": [["Ti", "12c", 0, 0, 0.1546], ["O", "18e", 0.3118, 0, 0.25]], "relaxed_in": "PBEsol", "starting_structure": "a measured one from the Crystallography Open Database", "before_relaxation": {"space_group": "R-3c", "cell": {"a": 5.149, "c": 13.642}, "sites": [["Ti", "12c", 0, 0, 0.155], ["O", "18e", 0.317, 0, 0.25]]}}, "measured": ["Measured at an unlisted temperature: a = 5.149 Å and c = 13.642 Å (Zeitschrift für Kristallographie 117, 235, 1962; COD 9008082). The relaxed volume is 2.6% smaller. In the measured cell, the relaxed fractional coordinates put every atom within 0.03 Å of its measured place."], "notes_on_the_results": {"notes": ["Relaxed Ti₂O₃: space group R-3c, 10 atoms in the primitive cell, 10.17 Å³ per atom, 4.69 g/cm³", "Neighbours: Ti has 6 O (3 at 2.00 and 3 at 2.05 Å) [TiO₆ octahedron, angles 83 to 98°]. O has 4 Ti (2 at 2.00 and 2 at 2.05 Å). The shortest Ti–Ti distance is 2.64 Å.", "Formation energy: −3.011 eV per atom, from ω-Ti (space group P6/mmm; PBEsol puts this form 14 meV per atom lower than hcp Ti) and O₂ molecules.", "Magnetism: no moments. No lower state came from starting with parallel or opposed spins.", "Band gap (PBEsol): none, so it is a metal. The density of states at the Fermi level, averaged over about 0.1 eV, is 0.41 per eV per atom."]}, "run_times": {"this_calculation": ["VASP, PBEsol single point, 8 runs (10 atoms): from 23 s (200 k-points, light settings) to 44 s (448 k-points) on 16 vCPUs, summing to 4.6 min.", "VASP, PBEsol single point, 2 runs (20 atoms, 100 k-points, spin-polarised, light settings): 1.8 to 2.2 min each on 32 vCPUs (AMD EPYC).", "The learned potential PET-OMat, finite-difference Hessian to precondition DFT's relaxation, 2 runs (10 atoms): 13 to 16 s each on 4 vCPUs.", "VASP, PBEsol relaxation, 2 runs (10 atoms): 88 s (6×6×6 k-mesh, 4 steps) and 3.3 min (448 k-points, 3 steps) on 16 vCPUs.", "VASP, PBEsol single point with band energies (10 atoms, 448 k-points, bands at 162 k-points): 1.7 min on 16 vCPUs (Intel Xeon).", "Together these used 5.1 vCPU-hours."]}}